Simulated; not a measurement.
{"formula": "CsRb2NbTe4", "space_group": "I-42m", "property": "relaxed structure and formation energy", "method": {"name": "r²SCAN+rVV10", "program": "dft"}, "notes": ["A learned potential took the relaxation's first steps, and DFT finished it. No distortion of lower symmetry was looked for, except any that an order of spins or orbitals brings, so the crystal may be unstable against one.", "The values with spin–orbit coupling rest on a further run, with no atom moved. All the others leave it out.", "The hull is built from a list of measured and predicted phases of these elements, in the same method. Most of those were relaxed by a learned potential and then loosely by DFT, which in a few left the potential's cell as it was.", "In our tests the cohesive energies of 22 transition metals missed by 0.4 eV per atom on average, and a compound carries its elements' errors in proportion.", "The formation energy is relative to bcc Cs, bcc Rb, bcc Nb and trigonal Te.", "Our list of phases has no other structure of this formula, so none was compared.", "The gap in r²SCAN+rVV10 is typically 20 to 30% too narrow, by our tests.", "With spin–orbit coupling a gap in r²SCAN+rVV10 is usually too narrow, so it needn't be nearer the real one than the gap without."], "structure": {"cell": {"a": 8.726, "c": 9.103}, "sites": [["Cs", "2a", 0, 0, 0], ["Rb", "4c", 0, 0.5, 0], ["Nb", "2b", 0, 0, 0.5], ["Te", "8i", 0.174, 0.174, 0.3331]], "relaxed_in": "r²SCAN+rVV10", "before_relaxation": {"source": "a calculated one from the Open Quantum Materials Database", "space_group": "I-42m", "cell": {"a": 8.94, "c": 9.305}, "sites": [["Cs", "2a", 0, 0, 0], ["Rb", "4c", 0, 0.5, 0], ["Nb", "2b", 0, 0, 0.5], ["Te", "8i", 0.1705, 0.1705, 0.3353]]}}, "values": {"formation_energy_eV_per_atom": -0.964, "energy_above_hull_meV_per_atom": 49, "cohesive_energy_eV_per_atom": 3.37, "band_gap_eV": 1.32, "gap_is_direct": true, "least_direct_gap_eV": 1.32, "density_g_per_cm3": 4.35, "volume_Å3_per_atom": 43.32, "magnetic_order": "none", "formation_energy_with_spin_orbit_eV_per_atom": -0.961, "band_gap_with_spin_orbit_eV": 1.2, "least_direct_gap_with_spin_orbit_eV": 1.2, "dimensions_of_bonding": 3, "is_polar": false, "nearest_neighbours_Å": {"Nb–Te": 2.63, "Rb–Te": 3.56, "Cs–Te": 3.72}, "neighbours": {"Cs": "8 Te (4 at 3.72 and 4 at 4.30 Å) [CsTe₈ triangular dodecahedron]", "Rb": "8 Te (4 at 3.56 and 4 at 4.43 Å), 2 Cs at 4.36 Å and 2 Nb at 4.36 Å [distorted RbTe₈ triangular dodecahedron]", "Nb": "4 Te at 2.63 Å [NbTe₄ tetrahedron]", "Te": "1 Nb at 2.63 Å, 4 Rb (2 at 3.56 and 2 at 4.43 Å) and 2 Cs at 3.72 and 4.30 Å"}, "lowest_mixture_of_other_formulas": [{"formula": "Rb3NbTe4", "space_group": "Pnma", "share_of_atoms": 0.667, "formation_energy_eV_per_atom": -0.991, "structure_is_by_analogy": true}, {"formula": "Cs3NbTe4", "space_group": "Pnma", "share_of_atoms": 0.333, "formation_energy_eV_per_atom": -1.056, "structure_is_by_analogy": true}], "energy_above_that_mixture_meV_per_atom": 49}, "notes_on_the_results": {"notes": ["No moments survive from a start with parallel spins.", "The band gap is direct, at the zone-boundary point k = (0, 0, 1). Here k is in the reciprocal axes of the conventional cell."], "on_the_method": {"known_error": "On compounds with a large volume per atom in our tests, it missed measured formation enthalpies by 0.06 eV per atom and volumes by 1.7% on average. Its competing phases and elements may have used any of our builds. Put on one zero, their energies agreed within 0.13 meV per atom in nine of ten, but about one magnetic run in fifty ended in another state."}}, "run_times": {"relaxation_and_ground_state": ["The learned potential PET-MAD, first guess at the structure, which DFT may not use (8 atoms): 10 s on 4 vCPUs (AMD EPYC).", "r²SCAN+rVV10 single point, 2 runs (8 atoms, 3×3×3 k-mesh): 9 s and 30 s (spin-polarised) on 4 vCPUs (Intel Xeon).", "r²SCAN+rVV10 relaxation (8 atoms, 3×3×3 k-mesh, 6 steps): 17 s on 4 vCPUs (Intel Xeon).", "r²SCAN+rVV10 relaxation (8 atoms, 5×5×5 k-mesh, 2 steps): 11 s on 16 vCPUs (Intel Xeon).", "r²SCAN+rVV10 single point with band energies, 2 runs (8 atoms, 3×3×3 k-mesh): 16 s (bands at 3 k-points) and 32 s (bands at 38 k-points) on 4 vCPUs (Intel Xeon).", "r²SCAN+rVV10+SOC single point with band energies, 2 runs (8 atoms, 3×3×3 k-mesh): 14 s (with a search for the band edges over many further k-points) and 17 s (bands at 8 k-points) on 16 vCPUs (Intel Xeon).", "Together these used 19 vCPU-minutes."]}}